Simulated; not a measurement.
{"formula": "Zn4Se3S", "space_group": "R3m", "property": "lattice thermal conductivity", "of": {"temperature_K": 300}, "method": {"name": "the phonons' Boltzmann equation with three-phonon, four-phonon and isotope scattering, and wave-like tunnelling between branches, on forces from r²SCAN", "program": "The DFT code, phono3py 4.13 and FourPhonon 1.3, with our own scripts for the force constants", "known_error": "In our test of r²SCAN near 300 K on 44 crystals that are bonded in three dimensions, it lay typically 13% above single crystals' measured values and 50% above polycrystals', and one in ten was off by a factor of 2."}, "notes": ["Se and S are ordered here on sites with like surroundings, over which a real sample may mix them at random. The conductivity is the ordered model's. Scattering by disorder is left out, so the disordered alloy's may be several times lower, above all where it mixes unlike masses.", "The conductivity is a mean over directions, for the perfect lattice as it is at 0 K, whether or not that survives to this temperature.", "The force constants were fitted to the forces in 170 randomly displaced supercells, with Born charges found by perturbation theory with r²SCAN.", "The strongest bonds set the cubic forces' share, which says little of a loosely held atom.", "The carriers' medians are weighted by the heat that each mode carries, and that of the free path needn't be the product of the other two. These medians follow whichever modes still carry the heat, so more scattering can raise them.", "Branches are counted from the lowest at each wavevector.", "The phonons' mesh has 1,521 wavevectors, and a listed mode's share of the heat is that of all its equivalent wavevectors together. The modes nearest Γ also stand for the longer waves that the mesh misses, so their shares, and those of the lowest frequencies, depend on the mesh.", "Tunnelling between branches is in the conductivity, and is left out of the shares of the heat and of the medians. Tunnelling isn't calculated again for any figure in grains, with one isotope or without four-phonon scattering.", "The grains' walls are taken to scatter every phonon.", "Wavevectors q are in the reciprocal axes of the conventional cell.", "The remaining notes are on the crystal's structure and ground state.", "The gap in r²SCAN is typically 20 to 30% too narrow, by our tests."], "structure": {"cell": {"a": 3.957, "c": 38.791}, "sites": [["Zn", "3a", 0, 0, 0], ["Zn", "3a", 0, 0, 0.2482], ["Zn", "3a", 0, 0, 0.4966], ["Zn", "3a", 0, 0, 0.7448], ["Se", "3a", 0, 0, 0.3114], ["Se", "3a", 0, 0, 0.5598], ["Se", "3a", 0, 0, 0.8081], ["S", "3a", 0, 0, 0.0602]], "relaxed_in": "r²SCAN", "starting_structure": "a calculated one from the Alexandria database"}, "values": {"conductivity_W_per_m_K": 15, "conductivity_by_axis_W_per_m_K": {"a": 16, "b": 16, "c": 14}, "isotopically_pure_conductivity_W_per_m_K": 16, "conductivity_in_100_nm_grains_W_per_m_K": 6.3, "lattice_thermal_diffusivity_mm2_per_s": 8.6, "isochoric_heat_capacity_MJ_per_m3_K": 1.77, "heat_carriers": {"median_free_path_nm": 210, "median_speed_km_per_s": 2.4, "median_lifetime_ps": 79, "percent_of_heat_capacity_that_carries_half_the_heat": 0.83}, "frequency_below_which_heat_is_carried_cm-1": {"50%": 41, "90%": 90}, "percent_of_heat_by_frequency_cm-1": {"0 to 20": 16, "20 to 40": 32, "40 to 60": 24, "60 to 80": 13, "80 to 100": 7, "100 to 120": 4, "over 120": 4}, "percent_of_heat_by_branch": {"1": 28, "2": 24, "3": 16, "4": 7, "5": 6, "6": 3, "7 to 24": 16}, "modes_that_carry_the_most_heat": [{"branch": 3, "at": "q = (0, 1/13, 1/3)", "equivalent_wavevectors": 6, "frequency_cm-1": 36, "speed_km_per_s": 4.5, "lifetime_ps": 140, "percent_of_heat": 3.4}, {"branch": 4, "at": "q = (0, 1/13, 2/3)", "equivalent_wavevectors": 6, "frequency_cm-1": 41, "speed_km_per_s": 4.2, "lifetime_ps": 180, "percent_of_heat": 2.9}, {"branch": 2, "at": "q = (1/13, 0, 0)", "equivalent_wavevectors": 6, "frequency_cm-1": 19, "speed_km_per_s": 2.6, "lifetime_ps": 310, "percent_of_heat": 2.8}, {"branch": 3, "at": "q = (1/13, 0, 0)", "equivalent_wavevectors": 6, "frequency_cm-1": 37, "speed_km_per_s": 4.9, "lifetime_ps": 75, "percent_of_heat": 2.4}, {"branch": 3, "at": "q = (1/13, 0, 1/3)", "equivalent_wavevectors": 6, "frequency_cm-1": 41, "speed_km_per_s": 4.9, "lifetime_ps": 86, "percent_of_heat": 2.4}, {"branch": 1, "at": "q = (1/13, 0, 1/3)", "equivalent_wavevectors": 6, "frequency_cm-1": 18, "speed_km_per_s": 2.3, "lifetime_ps": 380, "percent_of_heat": 2.3}, {"branch": 1, "at": "q = (1/13, 0, 0)", "equivalent_wavevectors": 6, "frequency_cm-1": 17, "speed_km_per_s": 2.4, "lifetime_ps": 290, "percent_of_heat": 2.3}, {"branch": 2, "at": "q = (1/13, 0, 1/3)", "equivalent_wavevectors": 6, "frequency_cm-1": 18, "speed_km_per_s": 2.3, "lifetime_ps": 350, "percent_of_heat": 2.2}], "heat_capacity_weighted_anharmonic_linewidth_percent_of_frequency": 1.4, "cubic_forces_at_classical_thermal_displacements_percent_of_harmonic": 21, "four_phonon_percent_of_heat_carrying_phonons_scattering": 15, "tunnelling_percent_of_conductivity": 2}, "ground_state": {"method": "r²SCAN", "program": "dft", "energy_above_hull_meV_per_atom": 9, "magnetic_order": "none"}, "notes_on_the_results": {"notes": ["The conductivity would be 19% higher without four-phonon scattering, and 1% lower in the relaxation-time approximation.", "Our own correction for the longest sound waves, which phono3py's mesh samples poorly, gives 9% of the conductivity.", "A separate calculation of its harmonic spectrum, by frozen waves, found no imaginary mode at its own wavevectors."]}, "run_times": {"this_property": ["Drawing of randomly displaced supercells: 1 s on 4 vCPUs (AMD EPYC).", "r²SCAN single point, 102 runs: from 8 s (32 atoms, 15 k-points) to 27 s (40 atoms, 24 k-points) on 16 vCPUs (AMD EPYC), summing to 21 min.", "r²SCAN single point, 72 runs: from 14 s (24 atoms, 18 k-points) to 32 s (32 atoms, 12 k-points) on 4 vCPUs (AMD EPYC), summing to 30 min.", "r²SCAN DFPT permittivity and Born charges with their ground state (8 atoms, 100 k-points, 100-point k-mesh for the density and further k-points of its own for the field's response): 20 s on 16 vCPUs (AMD EPYC).", "phono3py and FourPhonon, phonon Boltzmann transport with three-phonon scattering and randomly sampled four-phonon processes, after a fit of force constants to given forces (8 atoms, 1,521 three-phonon q-points): 2.0 min on 16 vCPUs (AMD EPYC).", "Together these used 8.3 vCPU-hours."]}}